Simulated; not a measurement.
{"formula": "CsFePO4·6H2O", "space_group": "Imm2", "property": "band gap", "method": {"name": "HSE06, without phonons or spin–orbit coupling", "program": "dft", "known_error": "In our tests on 44 magnetic insulators of 3d metals, HSE06 missed the measured gap, mostly an edge of absorption, by 0.7 eV on average, and was usually too wide."}, "notes": ["The least direct gap is taken within one spin.", "Excitations within a partly filled d shell can absorb light far below this gap.", "Coordinates of k are in the reciprocal axes of the conventional cell.", "The remaining notes are on the crystal's structure and ground state.", "r²SCAN+U can choose the wrong magnetic order, or give one to a crystal that really has none.", "With a U, an order of the d orbitals can distort a crystal far more than it really does."], "caution": "The crystal's structure or ground state is in some doubt; see the notes after the results.", "structure": {"cell": {"a": 6.942, "b": 7.243, "c": 10.116}, "sites": [["Cs", "2a", 0, 0, 0], ["Fe", "2b", 0, 0.5, 0.2661], ["H", "4c", 0.3834, 0, 0.4954], ["H", "4d", 0, 0.3842, 0.5258], ["H", "8e", 0.1732, 0.1992, 0.6993], ["H", "8e", 0.215, 0.1833, 0.3159], ["P", "2a", 0, 0, 0.4976], ["O", "2b", 0, 0.5, 0.0518], ["O", "2b", 0, 0.5, 0.4739], ["O", "4c", 0.1814, 0, 0.4088], ["O", "4d", 0, 0.174, 0.5862], ["O", "8e", 0.2268, 0.3032, 0.269]], "relaxed_in": "r²SCAN+U (U = 2.5 eV on Fe)", "starting_structure": "a calculated one from the Materials Project"}, "values": {"band_gap_eV": 3.72, "gap_type": "between opposite spins", "valence_top_at": "zone-boundary point k = (0, 0, 1)", "conduction_bottom_at": "Γ", "least_direct_gap_eV": 3.78, "least_direct_gap_at": "Γ", "sizes_of_the_largest_moments_within_atomic_spheres_μB": {"Fe": 3.51}}, "ground_state": {"method": "r²SCAN+U", "program": "dft", "energy_above_hull_meV_per_atom": 0, "band_gap_eV": 3.14, "magnetic_order": "ferromagnetic", "kind_of_order_is_decided_in_this_method": false}, "notes_on_the_results": {"notes": ["The valence top is in the minority spin, and the conduction bottom in the other.", "The remaining notes are on the crystal's structure and ground state.", "The crystal's relaxation began in space group F-43m with 25 atoms in the primitive cell, and didn't keep that symmetry.", "The lowest calculated mixture of competing phases rests on the fitted energy of Fe, with which that metal's compounds are usually off by 0.1 eV for each of its atoms, and seldom by over 0.3. Alloys and other metal-rich compounds of Fe are left out in r²SCAN+U, and one of them might lower the mixture.", "The magnetic order is undecided, since the lowest states are too close to rank with confidence."]}, "run_times": {"this_property": ["HSE06 single point with band energies (25 atoms, 3×3×3 k-mesh, bands at 5 k-points, spin-polarised): 66 s on 16 vCPUs (AMD EPYC)."]}}